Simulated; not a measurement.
{"formula": "K2RuCl6", "space_group": "C2/m", "property": "band gap and magnetic moments under pressure", "method": {"name": "r²SCAN+rVV10, from cells of slightly less and more volume with the shape and atoms relaxed, at 0 K", "program": "dft", "known_error": "In our tests of r²SCAN on nine mostly stiff crystals without moments, the gap's dE/d ln V was on average 1.0 eV from the measured one and its dE/dP 7 meV per GPa, though a soft crystal's error per GPa can be many times that, and those tests say nothing of a magnet's slopes."}, "notes": ["The remaining notes are on the crystal's structure and ground state.", "Without a U, the gap in r²SCAN+rVV10 of a compound with moments on an open d shell can be several times too narrow.", "r²SCAN+rVV10 can choose the wrong magnetic order, or give one to a crystal that really has none."], "caution": "Some of these results are doubtful; see the notes after them.", "structure": {"cell": {"a": 11.552, "b": 6.974, "c": 11.492, "beta": 104.25}, "sites": [["K", "4i", 0.1192, 0, 0.3707], ["K", "4i", 0.3785, 0, 0.1277], ["Ru", "4i", 0.2512, 0, 0.7492], ["Cl", "4i", 0.1099, 0, 0.8598], ["Cl", "4i", 0.3929, 0, 0.6398], ["Cl", "8j", 0.1411, 0.2623, 0.1239], ["Cl", "8j", 0.1429, 0.2375, 0.623]], "relaxed_in": "r²SCAN+rVV10", "starting_structure": "a calculated one from the Materials Project"}, "values": {"gap_slope_with_pressure_meV_per_GPa": -32.3, "gap_slope_with_log_volume_eV": 0.68, "least_direct_gap_slope_with_log_volume_eV": 0.65, "log_moment_slope_with_log_volume": 0.14, "hydrostatic_bulk_modulus_GPa": 21.0}, "ground_state": {"method": "r²SCAN+rVV10", "program": "dft", "energy_above_hull_meV_per_atom": 0, "band_gap_eV": 0.38, "magnetic_order": "antiferromagnetic"}, "notes_on_the_results": {"notes": ["With 1% less and more volume (steps of 0.01 in ln V), and the shape and atoms relaxed, in the same magnetic order, the pressure changes by +0.22 and −0.20 GPa, which is a bulk modulus of 21.0 GPa. Each 1% of volume changes a by 0.35%, b by 0.30% and c by 0.38%, and the angles too.", "The r²SCAN+rVV10 gap changes by −7 meV when squeezed and by +7 meV when stretched, so dE/d ln V is 0.68 eV and dE/dP is −32.3 meV per GPa.", "The least direct gap changes by −6 meV when squeezed and by +7 meV when stretched, so its dE/d ln V is 0.65 eV and its dE/dP is −31.2 meV per GPa.", "The integral of the spin density's size, which is 0.24 μB per atom, changes by −0.15% when squeezed and by +0.13% when stretched, so d ln m/d ln V is 0.14.", "Its elastic constants didn't settle whether the structure is mechanically stable, and these results are for it with its symmetry kept.", "A slope of under 1 eV in the volume is within the method's error, so even its sign is unsure.", "The remaining notes are on the crystal's structure and ground state.", "The crystal's relaxation began in space group Fm-3m with 9 atoms in the primitive cell, and didn't keep that symmetry.", "The ground state leaves out spin–orbit coupling, which is strong on Ru, and can change or remove the moments, and with them the order and any gap."]}, "run_times": {"this_property": ["r²SCAN+rVV10 relaxation in a fixed cell, 9 runs (36 atoms, 60 k-points, spin-polarised): from 58 s (1 step) to 2.7 min (4 steps) on 16 vCPUs (AMD EPYC), summing to 16 min.", "r²SCAN+rVV10 single point with band energies, 3 runs (36 atoms, 60 k-points, bands at 26 k-points, spin-polarised): 73 to 88 s each on 16 vCPUs, summing to 4.1 min.", "Together these used 5.4 vCPU-hours."]}}